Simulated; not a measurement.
{"formula": "Pd2Pt3Cu4", "space_group": "C2/m", "property": "plasma frequency and Fermi velocity", "method": {"name": "r²SCAN", "program": "The DFT code and BoltzTraP2 26.3.1", "known_error": "In our tests on 28 metals, its plasma frequencies missed the measured ones by 13% in the median and were mostly too high, most of all in the magnets Fe and FeSn, at 1.7 and 2.6 times the measured."}, "notes": ["BoltzTraP2 interpolated the bands from 10226 irreducible k-points. The sums over the Fermi surface are at 300 K, without spin–orbit coupling. The plasma frequency is Drude's, unscreened. All electrons are taken to have one mean free path λ, which isn't calculated. Correlations that make electrons heavier are left out."], "structure": {"cell": {"a": 8.279, "b": 3.849, "c": 7.993, "beta": 105.52}, "sites": [["Pd", "4i", 0.3317, 0, 0.7835], ["Pt", "2a", 0, 0, 0], ["Pt", "4i", 0.3362, 0, 0.4401], ["Cu", "4i", 0.002, 0, 0.3332], ["Cu", "4i", 0.3342, 0, 0.1101]], "relaxed_in": "r²SCAN", "starting_structure": "a calculated one from the Alexandria database"}, "values": {"plasma_frequency_eV": 4.05, "rms_fermi_velocity_1e5_m_per_s": 3.49, "resistivity_times_mean_free_path_1e-16_ohm_m2": 12.8, "lowest_plasma_frequency_eV": 3.52, "highest_plasma_frequency_eV": 4.54, "resistivity_times_mean_free_path_along_best_axis_1e-16_ohm_m2": 11.4, "resistivity_times_mean_free_path_along_worst_axis_1e-16_ohm_m2": 16.1}, "ground_state": {"method": "r²SCAN", "program": "dft", "energy_above_hull_meV_per_atom": 28, "magnetic_order": "none"}, "notes_on_the_results": {"notes": ["The plasma frequency is 4.54 eV at 3° from c, 4.03 along b and 3.52 at 3° from the normal to the bc plane, with a root mean square of 4.05. On their own k-mesh, these sums have 0.70 states per eV and atom at the Fermi level.", "The resistivity times λ is 11.4 × 10⁻¹⁶ Ω m² at 2° from c, 11.8 along b and 16.1 at 2° from the normal to the bc plane, with a harmonic mean of 12.8."]}, "run_times": {"this_property": ["r²SCAN single point with band energies, 24 runs (9 atoms, 384 k-points): from 8 s (bands at 164 k-points) to 27 s (bands at 930 k-points) on 16 vCPUs, summing to 7.7 min.", "BoltzTraP2, band interpolation and Boltzmann transport, 3 runs (9 atoms, 9 bands): from 9 s (164 irreducible k-points) to 15 s (1,214 irreducible k-points) on 4 vCPUs (AMD EPYC), summing to 35 s.", "BoltzTraP2, band interpolation and Boltzmann transport, 2 runs (9 atoms, 9 bands): 41 s (4,004 irreducible k-points) and 5.1 min (10,226 irreducible k-points) on 32 vCPUs (AMD EPYC).", "Together these used 5.2 vCPU-hours."]}}